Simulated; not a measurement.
{"formula": "SrAu4Zn2", "space_group": "I4/mmm", "property": "orbital make-up of the electronic states", "method": {"name": "r²SCAN, with Löwdin's projections of the states", "program": "our DFT code", "known_error": "In our tests on 61 crystals, our DFT code and VASP agreed within 0.05 eV on a centre and 1 point on a share nine times in ten, but another choice of orbitals often changes a share by 10 to 60% of itself, and typically moves a centre by 0.1 eV, or by 0.3 for an early metal's d and 0.7 for a metal's p."}, "notes": ["Our DFT code projects the states on free atoms' orbitals, made orthogonal by Löwdin's method, and our own script averages over energy, so counts and shares are approximate.", "A shell's centre is the mean energy of the middle 80% of its filled states, over all its element's atoms, and its marks are the means around their 10% and 90% points. Its count includes its share of the bonds, so a formally empty shell has one too.", "In our tests against measurement (in arXiv:1505.05245 and arXiv:2007.11150), r²SCAN put the d states of Zn and Cd 1.6 to 3.2 eV too high.", "Energies are from the Fermi level, and states are counted down to −12 eV, or −17 for Zn 3d. A shell may have gaps between its marks, so its centre is a mean and needn't be a level. Weight in a distant band can pull a mark far out, and the centre too.", "Densities of states are of both spins, and are converged to about 5%, except beside narrow peaks and in dips. Those at the Fermi level are averaged over about 0.1 eV, so beside a steep edge they take in its tail.", "The empty d shell of Sr is projected on for the shares, and not for the counts.", "The d shell of Sr is wide enough to take in part of the neighbours' states, so its weight at the Fermi level can be too high.", "These states are calculated without spin–orbit coupling, which would split Au 5d."], "caution": "Some of these results are doubtful; see the notes after them.", "structure": {"cell": {"a": 7.067, "c": 5.348}, "sites": [["Sr", "2a", 0, 0, 0], ["Au", "8h", 0.3024, 0.3024, 0], ["Zn", "4d", 0, 0.5, 0.25]], "relaxed_in": "r²SCAN", "starting_structure": "a calculated one from the Alexandria database"}, "values": {"filled_shells": {"Au 5d": {"electrons_per_atom": 9.8, "centre_eV": -4.71, "lower_mark_eV": -6.1, "upper_mark_eV": -3.1}, "Zn 3d": {"electrons_per_atom": 10.0, "centre_eV": -7.62, "lower_mark_eV": -8.0, "upper_mark_eV": -7.0}}, "states_at_the_fermi_level_per_eV_per_atom": 0.25, "mean_states_per_eV_per_atom_in_ranges_from_the_fermi_level": {"−1.5 to 0 eV": 0.26, "−0.3 to 0 eV": 0.23, "0 to 0.3 eV": 0.33, "0 to 1.5 eV": 0.32}, "shares_at_the_fermi_level_percent": {"Sr 4d": 24, "Au 5d": 11, "Zn 3d": 1, "the rest": 65}, "states_at_the_fermi_level_per_eV_per_atom_of_its_element": {"Sr 4d": 0.42, "Au 5d": 0.047, "Zn 3d": 0.005}}, "ground_state": {"method": "r²SCAN", "program": "our DFT code", "energy_above_hull_meV_per_atom": 31, "magnetic_order": "none"}, "notes_on_the_results": {"notes": ["Within 1.5 eV of the Fermi level the density of states, per eV and atom and averaged over about 0.1 eV, is highest (0.35) at +0.20 eV. Within 1.5 eV of the Fermi level it is lowest (0.21) at −0.35 eV.", "The rest of the states lies in shells that aren't named, such as most elements' outer s, or in no orbital, as between the atoms. At the Fermi level it is so large that the named shells are a poor description. Most metals' empty p shells aren't projected on, so their neighbours' counts and shares take in part of that weight."]}, "run_times": {"this_property": ["Our DFT code, r²SCAN single point with density of states, 2 runs (7 atoms, 8×8×8 k-mesh, 16×16×16 k-mesh for the density of states): 17 to 19 s each on 16 vCPUs (AMD EPYC).", "Of these, the runs added for the analysis of the shells (methods run: r²SCAN) used 5.1 vCPU-minutes.", "Of these, the runs added for the analysis of the Fermi level (methods run: r²SCAN) used 4.5 vCPU-minutes.", "A calculation may also rest on runs that weren't added for it."]}}